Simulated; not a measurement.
{"formula": "Pd5AgGe", "space_group": "P4/mmm", "property": "Bader charges", "method": {"name": "r²SCAN, with Bader's analysis of the density", "program": "our DFT code", "known_error": "In our tests on over 100 crystals, our DFT code's and VASP's mean charges of an element differed by 0.01 e in the median, and by about 0.3 e at most, in perchlorates, where our DFT code's match a calculation with all the electrons."}, "notes": ["A Bader charge is not an oxidation state: in a salt it's usually smaller, and in an alloy it also counts how the atoms share the space.", "Our own script averages the atoms' charges, and gives any maximum of the density on a bond between two like atoms of a non-metal or metalloid to those atoms.", "Electrons between the atoms, as in an electride, count as an atom's unless the density has a maximum there."], "structure": {"cell": {"a": 4.011, "c": 6.902}, "sites": [["Pd", "1a", 0, 0, 0], ["Pd", "4i", 0, 0.5, 0.2889], ["Ag", "1c", 0.5, 0.5, 0], ["Ge", "1b", 0, 0, 0.5]], "relaxed_in": "r²SCAN", "starting_structure": "a calculated one from the Alexandria database"}, "values": {"mean_charges_e": {"Pd": -0.15, "Ag": 0.15, "Ge": 0.61}, "mean_basin_volumes_Å3": {"Pd": 16.7, "Ag": 15.5, "Ge": 12.1}}, "ground_state": {"method": "r²SCAN", "program": "our DFT code", "energy_above_hull_meV_per_atom": 27, "magnetic_order": "none"}, "run_times": {"this_property": ["Our DFT code, r²SCAN single point with Bader charges (7 atoms, 720 k-points): 22 s on 4 vCPUs (AMD EPYC)."]}}